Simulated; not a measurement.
{"formula": "Ga2S3", "space_group": "P6_1", "property": "point defect", "of": {"defect": "Ga on S's site", "site": ["S", "6a", 0.0014, 0.3457, 0.872]}, "method": {"name": "r²SCAN supercell at one k-point, searched from several starting structures in PBEsol, corrected for its size, and set against HSE06's band edges", "program": "VASP 6.6.1, with our DFT code for the band edges and the permittivity, and pydefect 0.10.1 for the correction", "known_error": "This sort of defect wasn't checked systematically, but donors' levels deeper than 0.1 eV were 0.4 eV from measured ones on average, and anion vacancies' 0.6 eV; formation energies were 0.5 eV off for Schottky and Frenkel pairs, nearly all in halides, and a like calculation of neutral oxygen vacancies was 0.8 eV off."}, "notes": ["The remaining notes are on the crystal's structure and ground state.", "The gap in r²SCAN is typically 20 to 30% too narrow, by our tests."], "caution": "Some of these results are doubtful; see the notes after them.", "structure": {"cell": {"a": 6.477, "c": 18.14}, "sites": [["Ga", "6a", 0.0055, 0.3316, 0], ["Ga", "6a", 0.0183, 0.364, 0.6636], ["S", "6a", 0.0014, 0.3457, 0.872], ["S", "6a", 0.0149, 0.3337, 0.5363], ["S", "6a", 0.0138, 0.6744, 0.7113]], "relaxed_in": "r²SCAN", "starting_structure": "a calculated one from the Materials Cloud three-dimensional crystals database, as copied in the data set Massive Atomic Diversity"}, "values": {"host_band_gap_eV": 2.93, "stable_charges": [3, 2, 1, -1], "further_charges_may_be_stable": true, "transition_levels": [{"charges": "+3/+2", "above_valence_band_eV": 0.94, "below_conduction_band_eV": 1.99}, {"charges": "+2/+1", "above_valence_band_eV": 1.08, "below_conduction_band_eV": 1.84}, {"charges": "+1/-1", "above_valence_band_eV": 1.47, "below_conduction_band_eV": 1.46}], "formation_energy_with_fermi_level_at_valence_band_top_eV": {"+3": -0.9, "+2": 0.03, "+1": 1.12, "0": 2.76, "-1": 4.06, "-2": 7.04, "-3": 10.17}, "formation_energy_with_fermi_level_in_mid_gap_eV": 2.58, "growth_for_these_energies": {"favours_the_defect": "most", "chemical_potentials_from_elements_at_0_K_eV": {"Ga": -0.6, "S": -0.95}, "in_equilibrium_with": ["solid GaS from the Materials Project"]}, "opposite_growth": {"chemical_potentials_from_elements_at_0_K_eV": {"Ga": -2.03, "S": 0.0}, "in_equilibrium_with": ["elemental S"], "adds_to_formation_energy_eV": 2.39}, "unpaired_electrons": {"+3": 0, "+2": 1, "+1": 0, "-1": 0}, "capture_of_a_carrier": {"charge_before": 0, "captures": "electron", "zero_phonon_line_eV": 1.63, "relaxation_energy_eV": 0.61, "mean_phonon_energy_meV": 28, "huang_rhys_factor": 21.5, "classical_barrier_to_nonradiative_capture_eV": 0.42, "emission_peak_if_radiative_eV": 1.02, "emission_width_at_300_K_eV": 0.44}}, "ground_state": {"method": "r²SCAN", "program": "our DFT code", "energy_above_hull_meV_per_atom": 0, "magnetic_order": "none"}, "notes_on_the_results": {"notes": ["Charges from +3 to −3 were calculated, in a supercell of 90 atoms whose images lie 11.2 Å apart. There, at one mean-value k-point, away from Γ, VASP relaxed 25 defect structures with PBEsol, and then, with r²SCAN, the best at each charge that the defect held. A relaxation stops, often at its first step in the second functional, once it is predicted to gain under 4 meV more in the first or 8 meV in the second, and that gain is counted. One that runs out of steps may have up to 50 meV left. The size correction (after Kumagai and Oba) uses a static permittivity of 8.5 to 10.9 by axis. Of three sites it is on the one that is lowest at a charge of −3, by 0.15 and 0.22 eV in PBEsol. Its other charges were started only there, and on another site its levels may differ.", "Aligned by the mean electrostatic potential, HSE06's valence-band top lies 0.42 eV below r²SCAN's, and its conduction-band bottom 0.20 eV above r²SCAN's, whose gap is 2.31 eV with the supercell's settings. Unless it is said below, a deep level stays put while those edges move, so its depth changes by that edge's shift.", "The level (+1/−1) takes more than one electron at once (negative U), and there the charge 0 lies 0.17 eV higher.", "At a charge of −1, it has 3 Ga at 2.38 to 2.43 Å and 1 S at 2.69 Å, where S had 3 Ga at 2.32 Å, and lies 0.5 Å off the site. At a charge of +1, it has 2 Ga at 2.46 to 2.50 Å and 2 S at 2.50 to 2.57 Å, where S had 3 Ga at 2.32 Å (of which 1 Ga is now 4.30 Å away), and lies 1.1 Å off the site, and one Ga atom has moved 1.2 Å away from the defect's site. At a charge of +2, with one unpaired electron and 63% of the atoms' spin on two Ga, it has 2 S at 2.56 Å and 1 Ga at 2.64 Å, where S had 3 Ga at 2.32 Å (of which 2 Ga are now 4.04 to 4.18 Å away), and lies 1.2 Å off the site, and 2 Ga atoms have moved 1.1 to 1.2 Å away from the defect's site. At a charge of +3, it has 2 S at 2.36 to 2.39 Å and 1 Ga at 2.56 Å, where S had 3 Ga at 2.32 Å (of which 2 Ga are now 4.41 to 4.48 Å away), and lies 1.6 Å off the site, and 2 Ga atoms have moved 1.0 to 1.2 Å away from the defect's site.", "At a charge of −3 it or the atoms near it can rearrange, but the best such structure that was found misses being stable by 0.26 eV where it comes nearest: it has 3 Ga at 2.47 to 2.52 Å and 3 S at 2.83 to 2.95 Å, where S had 3 Ga at 2.32 Å, and lies 1.1 Å off the site.", "At a charge of 0 the defect can capture an electron from the conduction-band bottom, which frees 1.63 eV. The atoms then move, by 3.9 amu^½ Å in mass-weighted distance, and give 0.61 eV to phonons, so the emission peaks at 1.02 eV. Of that relaxation, 0.09 eV is the correction for the cell's size, mostly for the ions' polarisation beyond it. The motion and its forces are only those within the cell. By the forces that set off that motion, the phonons' mean energy is 28 meV, and so the Huang–Rhys factor is 22. That makes the band 0.31 eV wide at half its height in the cold, and 0.44 eV at 300 K. The two states' parabolas cross 0.42 eV up, which is the classical barrier to capture without light. Any error in HSE06's gap passes into these energies. This capture is at the level (0/−1), 1.30 eV above the valence-band top and 1.63 eV below the conduction-band bottom. That isn't among the levels above, since the state at a charge of 0 misses being stable by 0.17 eV where it comes nearest. In that state, with one unpaired electron and 69% of the atoms' spin on two Ga and two S, it has 3 Ga at 2.43 to 2.64 Å and 1 S at 2.63 Å, where S had 3 Ga at 2.32 Å, and lies 0.6 Å off the site. Stiff modes rule the phonons' mean energy, so the Huang–Rhys factor is a lower bound. In our tests in GaN, this method's emission peaks were 0.15 to 0.9 eV too low.", "A separate search, for the crystal's doping limits, found this defect lower, with a formation energy at the valence-band top of 0.79 eV at a charge of +1, though perhaps on another site. So a stable charge or a level may be missing or wrong here.", "With the Fermi level less than 0.30 eV above the valence-band top its energy is below zero, so it would form until it had pushed the Fermi level back.", "The charge +2 is stable by only 0.07 eV, which is within this method's error, so it may not be stable at all. No charge more positive than +3 was calculated, though it may reach one, so a level may be missing, and the formation energy too high. Only the nearest neighbours are listed, so longer bonds may be left out. HSE06 often makes so wide a gap too narrow, by a few tenths of an eV or, in the widest, by over 2 eV, so levels may lie further from one edge or both than is given, and one just inside the true gap may be missed. The edges' error also passes into the formation energies of charged states, and of those with a shallow or localised carrier."]}, "run_times": {"this_property": ["Our DFT code, r²SCAN single point (30 atoms, 32 k-points): 25 s on 4 vCPUs (AMD EPYC).", "Our DFT code, HSE06 single point with band energies (30 atoms, 32 k-points, bands at 2 k-points): 3.2 min on 32 vCPUs (AMD EPYC).", "Our DFT code, r²SCAN single point with band energies (30 atoms, 50 k-points, bands at 4 k-points): 13 s on 16 vCPUs (AMD EPYC).", "Our DFT code, r²SCAN DFPT Γ-point phonons, permittivity and Born charges with their ground state (30 atoms, 50 k-points, further k-points of its own for the field's response): 4.8 min on 16 vCPUs (AMD EPYC).", "pydefect, finite-size charge corrections, 36 runs: 2 to 7 s each on 4 vCPUs, summing to 97 s.", "Its runs, timed or not, include those on the perfect crystal, and any on an element, but not those behind its hull of competing phases."]}}